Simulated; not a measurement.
{"formula": "MgZnS2", "space_group": "P-4m2", "property": "point defect", "of": {"defect": "Zn on Mg's site"}, "method": {"name": "r²SCAN supercell at one k-point, searched from several starting structures in PBEsol, corrected for its size, and set against HSE06's band edges", "program": "VASP 6.6.1, with our DFT code for the band edges and the permittivity, and pydefect 0.10.1 for the correction", "known_error": "This sort of defect wasn't checked systematically, but donors' levels deeper than 0.1 eV were 0.4 eV from measured ones on average, and anion vacancies' 0.6 eV; formation energies were 0.5 eV off for Schottky and Frenkel pairs, nearly all in halides, and a like calculation of neutral oxygen vacancies was 0.8 eV off."}, "notes": ["Charges from +2 to −2 were calculated, in a supercell of 48 atoms whose images lie 10.3 Å apart. There, at one mean-value k-point, away from Γ, VASP relaxed 16 defect structures with PBEsol, and then, with r²SCAN, the best at each charge that the defect held. A relaxation stops, often at its first step in the second functional, once it is predicted to gain under 4 meV more in the first or 8 meV in the second, and that gain is counted. One that runs out of steps may have up to 50 meV left. The size correction (after Kumagai and Oba) uses a static permittivity of 7.2 to 7.5 by axis.", "An electron that might trap itself beside it wasn't sought. Only the nearest neighbours are listed, so longer bonds may be left out. HSE06 often makes so wide a gap too narrow, by a few tenths of an eV or, in the widest, by over 2 eV, so levels may lie further from one edge or both than is given, and one just inside the true gap may be missed. The edges' error also passes into the formation energies of charged states, and of those with a shallow or localised carrier.", "The remaining notes are on the crystal's structure and ground state.", "The gap in r²SCAN is typically 20 to 30% too narrow, by our tests."], "caution": "Some of these results are doubtful; see the notes after them.", "values": {"host_band_gap_eV": 3.81, "stable_charges": [0], "transition_levels": [], "formation_energy_with_fermi_level_at_valence_band_top_eV": {"+2": 0.43, "0": -0.05}, "formation_energy_with_fermi_level_in_mid_gap_eV": -0.05, "growth_for_these_energies": {"favours_the_defect": "most", "chemical_potentials_from_elements_at_0_K_eV": {"Zn": 0.0, "Mg": -1.39}, "in_equilibrium_with": ["the phases into which the crystal would decompose, in its place", "solid MgS from the Materials Project", "solid ZnS from the Materials Project"]}}, "structure": {"cell": {"a": 3.901, "c": 5.545}, "sites": [["Mg", "1a", 0, 0, 0], ["Zn", "1c", 0.5, 0.5, 0.5], ["S", "2g", 0, 0.5, 0.2626]], "relaxed_in": "r²SCAN", "starting_structure": "a calculated one from the Materials Project"}, "ground_state": {"method": "r²SCAN", "program": "our DFT code", "energy_above_hull_meV_per_atom": 31, "magnetic_order": "none"}, "notes_on_the_results": {"notes": ["Aligned by the mean electrostatic potential, HSE06's valence-band top lies 0.46 eV below r²SCAN's, and its conduction-band bottom 0.13 eV above r²SCAN's, whose gap is 3.22 eV with the supercell's settings. Unless it is said below, a deep level stays put while those edges move, so its depth changes by that edge's shift.", "The defect is neutral at every Fermi level, with no level in the gap. No positive state was found to be stable in the gap (though the crossing (+2/0) lies only 0.24 eV inside the valence band).", "At a charge of 0, it has 4 S at 2.36 Å, where Mg had 4 S at 2.43 Å.", "At a charge of +2 it or the atoms near it can rearrange, but the best such structure that was found misses being stable by 0.48 eV where it comes nearest: it has 4 S at 2.23 to 2.45 Å, where Mg had 4 S at 2.43 Å, and lies 0.5 Å off the site, and 2 S atoms have moved 0.9 Å off their sites, and two S have formed a bond of 2.14 Å.", "These energies put the crystal 31 meV per atom above its competing phases of other formulas, so it is taken as level with them, which narrows the chemical potentials' range or fixes them.", "With the Fermi level at the valence-band top, the formation energy is 9.22 eV at a charge of −2. By these runs that charge is never stable, and in a larger cell the defect may not keep it.", "When neutral it costs about nothing, so it mixes freely with the host."]}, "run_times": {"this_property": ["Our DFT code, r²SCAN single point (4 atoms, 96 k-points): 4 s on 4 vCPUs (AMD EPYC).", "Our DFT code, HSE06 single point (4 atoms, 64 k-points): 4 s on 16 vCPUs (AMD EPYC).", "Our DFT code, r²SCAN single point with band energies (4 atoms, 216 k-points, bands at 4 k-points): 5 s on 4 vCPUs (Intel Xeon 6975P-C).", "Our DFT code, r²SCAN DFPT Γ-point phonons, permittivity and Born charges with their ground state (4 atoms, 96 k-points, further k-points of its own for the field's response): 24 s on 4 vCPUs (Intel Xeon 6975P-C).", "pydefect, finite-size charge corrections, 18 runs: 2 to 3 s each on 4 vCPUs, summing to 43 s.", "Its runs, timed or not, include those on the perfect crystal, and any on an element, but not those behind its hull of competing phases."]}}